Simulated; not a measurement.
{"formula": "Zn(N3)2", "space_group": "P2_1/c", "property": "phonon spectrum", "method": {"name": "harmonic phonons by finite displacements in r²SCAN+rVV10", "program": "The DFT code for the forces and phonopy 4.13 for the interpolation, with our own scripts for the force constants and sums", "known_error": "In our tests of r²SCAN on insulators without moments, the highest optical frequency at Γ, without any longitudinal shift, was typically 1.3% from the measured one (91 crystals) and the entropy at 298 K 1.2% (62), with nine in ten within about 6 and 4%, but one soft polar mode was 30% too low."}, "notes": ["The force constants are from frozen waves at 10 distinct wavevectors, on a superlattice that is at least 13 Å across.", "The LO–TO splitting is from Born charges and ε∞ found by perturbation theory with r²SCAN.", "The sums over the modes are given whether or not the crystal survives to each temperature, and leave out anharmonicity and thermal expansion.", "An instability between the calculated wavevectors could be missed, as could a weak one to a uniform strain.", "The Debye temperature is that of a Debye spectrum with the same mean frequency, and can lie far from the usual one, which rests on the sound waves.", "The dispersion's lines are in the reciprocal axes of the conventional cell, and run from Γ up to the wave that doubles the primitive cell. A point with * is interpolated, which is least sure for the lowest branches, and can make a real mode imaginary. At ζ = 0 the longitudinal modes have their shift for that direction.", "Wavevectors q are in the reciprocal axes of the conventional cell.", "The remaining notes are on the crystal's structure and ground state.", "r²SCAN makes azides too stable beside N₂. So an azide can seem stable though the real one would release energy by giving off N₂.", "The gap in r²SCAN+rVV10 is typically 20 to 30% too narrow, by our tests."], "caution": "Some of these results are doubtful; see the notes after them.", "structure": {"cell": {"a": 3.433, "b": 16.053, "c": 7.275, "beta": 111.31}, "sites": [["Zn", "4e", 0.0558, 0.0847, 0.1026], ["N", "4e", 0.1604, 0.5378, 0.6741], ["N", "4e", 0.1965, 0.74, 0.6392], ["N", "4e", 0.2962, 0.7016, 0.2324], ["N", "4e", 0.3633, 0.0961, 0.5355], ["N", "4e", 0.3938, 0.6386, 0.3318], ["N", "4e", 0.4065, 0.5677, 0.8233]], "relaxed_in": "r²SCAN+rVV10", "starting_structure": "a calculated one from the Materials Project"}, "values": {"has_imaginary_modes": null, "highest_frequency_cm-1": 2278, "optical_frequencies_at_gamma_cm-1": [34, 37, 42, 53, 53, 61, 64, 71, 81, 82, 92, 96, 97, 102, 103, 111, 112, 124, 124, 129, 129, 129, 134, 146, 147, 149, 153, 155, 156, 209, 210, 211, 215, 262, 264, 270, 290, 293, 294, 336, 337, 354, 354, 392, 406, 422, 422, 427, 427, 591, 591, 592, 593, 599, 599, 600, 600, 682, 685, 685, 686, 710, 710, 711, 711, 1336, 1337, 1342, 1347, 1366, 1368, 1383, 1383, 2206, 2208, 2213, 2224, 2245, 2246, 2257, 2278], "frequencies_at_zone_boundary_cm-1": {"q = (0, 1/2, 0)": [19, 19, 27, 27, 36, 36, 50, 50, 62, 62, 78, 78, 86, 86, 99, 99, 102, 102, 111, 111, 124, 124, 126, 126, 135, 135, 147, 147, 150, 150, 156, 156, 208, 208, 220, 220, 264, 264, 290, 290, 294, 294, 337, 337, 354, 354, 406, 406, 422, 422, 427, 427, 591, 591, 593, 593, 599, 599, 599, 599, 685, 685, 686, 686, 710, 710, 711, 711, 1336, 1336, 1348, 1348, 1368, 1368, 1383, 1383, 2209, 2209, 2220, 2220, 2253, 2253, 2277, 2277], "q = (1/2, 0, 0)": [27, 50, 53, 54, 62, 80, 80, 85, 88, 97, 103, 104, 107, 109, 114, 117, 127, 129, 131, 136, 138, 144, 150, 152, 160, 164, 165, 165, 188, 195, 206, 209, 214, 216, 220, 223, 264, 268, 295, 300, 302, 306, 334, 334, 354, 356, 375, 375, 452, 454, 455, 456, 590, 590, 590, 590, 604, 604, 604, 605, 680, 680, 685, 685, 728, 728, 728, 729, 1335, 1335, 1336, 1336, 1362, 1362, 1381, 1381, 2186, 2190, 2193, 2196, 2197, 2199, 2213, 2214], "q = (1/2, 1/2, 0)": [37, 37, 55, 55, 69, 69, 86, 86, 91, 91, 105, 105, 107, 107, 115, 115, 129, 129, 132, 132, 142, 142, 151, 151, 159, 159, 170, 170, 188, 188, 211, 211, 213, 213, 222, 222, 266, 266, 297, 297, 305, 305, 334, 334, 355, 355, 375, 375, 453, 453, 456, 456, 590, 590, 590, 590, 604, 604, 605, 605, 680, 680, 685, 685, 728, 728, 729, 729, 1335, 1335, 1336, 1336, 1362, 1362, 1381, 1381, 2188, 2188, 2195, 2195, 2198, 2198, 2213, 2213], "q = (0, 0, 1/2)": [41, 41, 45, 45, 47, 47, 55, 55, 71, 71, 78, 78, 81, 81, 92, 92, 99, 99, 117, 117, 117, 117, 129, 129, 138, 138, 144, 144, 148, 148, 157, 157, 204, 204, 212, 212, 272, 272, 287, 287, 302, 302, 345, 345, 360, 360, 392, 392, 424, 424, 425, 425, 591, 591, 592, 592, 599, 599, 600, 600, 681, 681, 687, 687, 710, 710, 711, 711, 1340, 1340, 1340, 1340, 1367, 1367, 1389, 1389, 2221, 2221, 2233, 2233, 2244, 2244, 2278, 2278], "q = (0, 1/2, 1/2)": [42, 42, 44, 44, 47, 47, 55, 55, 70, 70, 78, 78, 82, 82, 94, 94, 97, 97, 117, 117, 117, 117, 128, 128, 139, 139, 142, 142, 148, 148, 157, 157, 206, 206, 210, 210, 270, 270, 289, 289, 301, 301, 344, 344, 360, 360, 392, 392, 424, 424, 425, 425, 591, 591, 592, 592, 599, 599, 600, 600, 681, 681, 687, 687, 710, 710, 710, 710, 1340, 1340, 1340, 1340, 1367, 1367, 1389, 1389, 2223, 2223, 2230, 2230, 2245, 2245, 2278, 2278], "q = (1/2, 1/2, 1/2)": [50, 50, 64, 64, 69, 69, 88, 88, 90, 90, 106, 106, 108, 108, 119, 119, 127, 127, 134, 134, 140, 140, 150, 150, 157, 157, 159, 159, 197, 197, 207, 207, 217, 217, 220, 220, 250, 250, 299, 299, 304, 304, 331, 331, 350, 350, 380, 380, 454, 454, 458, 458, 590, 590, 590, 590, 604, 604, 604, 604, 681, 681, 684, 684, 728, 728, 729, 729, 1336, 1336, 1336, 1336, 1363, 1363, 1379, 1379, 2191, 2191, 2193, 2193, 2201, 2201, 2204, 2204], "q = (1/2, 0, 1/2)": [51, 51, 63, 63, 70, 70, 86, 86, 90, 90, 103, 103, 114, 114, 117, 117, 128, 128, 134, 134, 143, 143, 145, 145, 152, 152, 166, 166, 194, 194, 210, 210, 215, 215, 220, 220, 250, 250, 299, 299, 304, 304, 331, 331, 350, 350, 380, 380, 454, 454, 458, 458, 590, 590, 590, 590, 604, 604, 604, 604, 681, 681, 684, 684, 728, 728, 729, 729, 1335, 1335, 1336, 1336, 1362, 1362, 1379, 1379, 2191, 2191, 2193, 2193, 2200, 2200, 2204, 2204]}, "dispersion_cm-1": {"(ζ, 0, 0)": {"ζ = 0": [0, 0, 0, 34, 37, 42, 53, 54, 61, 64, 71, 81, 82, 94, 96, 97, 102, 103, 111, 112, 123, 124, 129, 129, 131, 134, 146, 147, 149, 153, 155, 172, 210, 211, 214, 215, 262, 270, 272, 290, 293, 294, 336, 337, 354, 355, 392, 407, 422, 422, 427, 441, 591, 591, 592, 593, 599, 599, 599, 601, 682, 685, 685, 686, 710, 711, 711, 715, 1335, 1338, 1342, 1347, 1366, 1372, 1383, 1383, 2206, 2208, 2224, 2240, 2245, 2248, 2257, 2278], "ζ = 1/4*": [42, 43, 51, 54, 62, 70, 83, 84, 87, 92, 93, 95, 97, 103, 106, 109, 116, 117, 121, 124, 129, 136, 144, 145, 151, 154, 156, 156, 172, 174, 193, 197, 203, 208, 209, 211, 262, 266, 280, 284, 286, 294, 337, 337, 354, 354, 383, 385, 440, 443, 446, 449, 590, 590, 591, 591, 602, 602, 603, 603, 681, 682, 685, 686, 721, 721, 721, 722, 1336, 1336, 1339, 1340, 1365, 1366, 1383, 1383, 2199, 2204, 2209, 2218, 2220, 2224, 2232, 2240], "ζ = 1/2": [27, 50, 53, 54, 62, 80, 80, 85, 88, 97, 103, 104, 107, 109, 114, 117, 127, 129, 131, 136, 138, 144, 150, 152, 160, 164, 165, 165, 188, 195, 206, 209, 214, 216, 220, 223, 264, 268, 295, 300, 302, 306, 334, 334, 354, 356, 375, 375, 452, 454, 455, 456, 590, 590, 590, 590, 604, 604, 604, 605, 680, 680, 685, 685, 728, 728, 728, 729, 1335, 1335, 1336, 1336, 1362, 1362, 1381, 1381, 2186, 2190, 2193, 2196, 2197, 2199, 2213, 2214]}, "(0, ζ, 0)": {"ζ = 0": [0, 0, 0, 35, 37, 44, 53, 53, 61, 64, 71, 81, 82, 91, 96, 97, 102, 103, 111, 112, 123, 124, 129, 129, 130, 134, 146, 147, 149, 153, 155, 156, 209, 210, 211, 225, 264, 264, 290, 291, 293, 294, 336, 337, 354, 355, 406, 406, 422, 422, 427, 427, 591, 591, 593, 593, 599, 599, 599, 599, 685, 685, 685, 686, 710, 710, 711, 711, 1335, 1337, 1347, 1348, 1368, 1368, 1383, 1383, 2206, 2213, 2219, 2224, 2246, 2257, 2275, 2278], "ζ = 1/4*": [9, 14, 19, 28, 38, 45, 47, 53, 61, 63, 74, 81, 82, 90, 98, 98, 102, 102, 111, 112, 124, 124, 127, 128, 132, 135, 146, 148, 148, 152, 156, 156, 208, 209, 215, 224, 264, 264, 290, 291, 294, 294, 336, 337, 354, 354, 406, 406, 422, 422, 427, 427, 591, 591, 593, 593, 599, 599, 599, 599, 685, 685, 686, 686, 710, 710, 711, 711, 1336, 1337, 1347, 1348, 1368, 1368, 1383, 1383, 2207, 2212, 2219, 2222, 2248, 2256, 2276, 2278], "ζ = 1/2": [19, 19, 27, 27, 36, 36, 50, 50, 62, 62, 78, 78, 86, 86, 99, 99, 102, 102, 111, 111, 124, 124, 126, 126, 135, 135, 147, 147, 150, 150, 156, 156, 208, 208, 220, 220, 264, 264, 290, 290, 294, 294, 337, 337, 354, 354, 406, 406, 422, 422, 427, 427, 591, 591, 593, 593, 599, 599, 599, 599, 685, 685, 686, 686, 710, 710, 711, 711, 1336, 1336, 1348, 1348, 1368, 1368, 1383, 1383, 2209, 2209, 2220, 2220, 2253, 2253, 2277, 2277]}, "(0, 0, ζ)": {"ζ = 0": [0, 0, 0, 34, 37, 42, 53, 56, 61, 64, 71, 81, 82, 92, 96, 97, 103, 104, 111, 112, 123, 126, 129, 129, 130, 134, 146, 147, 149, 153, 155, 159, 210, 211, 215, 222, 262, 270, 290, 292, 293, 300, 336, 337, 354, 355, 392, 411, 422, 422, 427, 427, 591, 592, 592, 593, 599, 599, 599, 599, 682, 685, 685, 687, 710, 710, 711, 711, 1335, 1340, 1342, 1347, 1366, 1376, 1383, 1383, 2206, 2208, 2224, 2245, 2246, 2257, 2272, 2278], "ζ = 1/4*": [23, 32, 36, 38, 42, 46, 50, 54, 60, 69, 73, 79, 80, 89, 94, 97, 100, 101, 111, 112, 121, 123, 129, 130, 132, 138, 144, 145, 147, 154, 157, 158, 205, 206, 215, 217, 266, 280, 285, 290, 290, 303, 341, 342, 356, 357, 392, 402, 422, 423, 426, 427, 591, 592, 592, 592, 599, 599, 600, 600, 682, 683, 686, 688, 710, 710, 710, 711, 1337, 1339, 1342, 1345, 1366, 1372, 1386, 1387, 2214, 2214, 2227, 2241, 2244, 2251, 2275, 2278], "ζ = 1/2": [41, 41, 45, 45, 47, 47, 55, 55, 71, 71, 78, 78, 81, 81, 92, 92, 99, 99, 117, 117, 117, 117, 129, 129, 138, 138, 144, 144, 148, 148, 157, 157, 204, 204, 212, 212, 272, 272, 287, 287, 302, 302, 345, 345, 360, 360, 392, 392, 424, 424, 425, 425, 591, 591, 592, 592, 599, 599, 600, 600, 681, 681, 687, 687, 710, 710, 711, 711, 1340, 1340, 1340, 1340, 1367, 1367, 1389, 1389, 2221, 2221, 2233, 2233, 2244, 2244, 2278, 2278]}}, "density_of_states": {"bin_width_cm-1": 200, "percent_of_modes": [37, 20, 10, 13, 0, 0, 10, 0, 0, 0, 2, 7]}, "mean_frequency_cm-1": 583, "mean_frequency_by_element_cm-1": {"Zn": 169, "N": 653}, "debye_temperature_of_the_mean_frequency_K": 1119, "widest_gap_cm-1": 797, "branch_groups": [{"branches": 36, "range_cm-1": [0, 225], "kinetic_energy_percent": {"N": 76, "Zn": 24}}, {"branches": 6, "range_cm-1": [250, 307], "kinetic_energy_percent": {"N": 66, "Zn": 34}}, {"branches": 4, "range_cm-1": [331, 360], "kinetic_energy_percent": {"N": 87, "Zn": 13}}, {"branches": 2, "range_cm-1": [375, 411], "kinetic_energy_percent": {"N": 86, "Zn": 14}}, {"branches": 4, "range_cm-1": [422, 458], "kinetic_energy_percent": {"N": 90}}, {"branches": 4, "range_cm-1": [590, 593], "kinetic_energy_percent": {"N": 100}}, {"branches": 4, "range_cm-1": [599, 605], "kinetic_energy_percent": {"N": 100}}, {"branches": 4, "range_cm-1": [680, 688], "kinetic_energy_percent": {"N": 99}}, {"branches": 4, "range_cm-1": [710, 729], "kinetic_energy_percent": {"N": 99}}, {"branches": 4, "range_cm-1": [1335, 1348], "kinetic_energy_percent": {"N": 100}}, {"branches": 4, "range_cm-1": [1362, 1389], "kinetic_energy_percent": {"N": 100}}, {"branches": 8, "range_cm-1": [2186, 2278], "kinetic_energy_percent": {"N": 100}}], "zero_point_energy_meV_per_atom": 108.5, "vibrational_free_energy_meV_per_atom": {"50 K": 108, "100 K": 105, "200 K": 93, "298 K": 75, "600 K": -14, "1000 K": -181}, "vibrational_entropy_J_per_K_mol_atoms": {"50 K": 2.7, "100 K": 7.4, "200 K": 15.4, "298 K": 21.4, "600 K": 34.3, "1000 K": 45.3}, "isochoric_heat_capacity_J_per_K_mol_atoms": {"50 K": 4.7, "100 K": 9.1, "200 K": 13.8, "298 K": 16.5, "600 K": 20.4, "1000 K": 22.6}, "isochoric_specific_heat_at_298_K_J_per_g_K": 0.771, "mean_on_site_force_constant_N_per_m": {"Zn": 164, "N": 723}, "rms_displacement_along_one_axis_at_298_K_Å": null, "rms_displacement_along_one_axis_at_0_K_Å": null, "rms_displacement_by_axis_at_298_K_Å": null}, "ground_state": {"method": "r²SCAN+rVV10", "program": "dft", "energy_above_hull_meV_per_atom": 405, "magnetic_order": "none"}, "notes_on_the_results": {"notes": ["The mode of 19 cm⁻¹ at q = (0, 1/2, 0) is within the calculation's noise of zero, and so might be imaginary.", "The optical frequencies at Γ are without the shift of the longitudinal modes, which takes none above the highest.", "The zone's boundary is listed only where a wave doubles the cell. The softest mode there has 55% of its kinetic energy on N and 45% on Zn, and moves the atoms mostly along a.", "A mode at Γ or on the zone's boundary is too soft, beside the calculation's noise, to be sure of its frequency or that it's real, so the displacements are unsettled and may be far off, and the sums at 50 to 200 K are less sure than the rest."]}, "run_times": {"this_property": ["r²SCAN+rVV10 single point, 275 runs: from 9 s (28 atoms, 48 k-points) to 56 s (112 atoms, 12 k-points) on 16 vCPUs (AMD EPYC), summing to 1.9 h.", "r²SCAN DFPT permittivity and Born charges with their ground state (28 atoms, 28 k-points, further k-points of its own for the field's response): 14 s on 16 vCPUs (AMD EPYC).", "phonopy, phonon spectrum and thermal properties from given force constants (28 atoms): 7 s on 4 vCPUs (AMD EPYC).", "phonopy, phonon density of states from given force constants (28 atoms): 4 s on 4 vCPUs (AMD EPYC).", "phonopy, phonon dispersion from given force constants (28 atoms): 2 s on 4 vCPUs (AMD EPYC).", "Together these used 30 vCPU-hours."]}}